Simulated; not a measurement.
{"formula": "Hf3TiC4", "space_group": "Pm-3m", "property": "plasma frequency and Fermi velocity", "method": {"name": "r²SCAN", "program": "The DFT code and BoltzTraP2 26.3.1", "known_error": "In our tests on 28 metals, its plasma frequencies missed the measured ones by 13% in the median and were mostly too high, most of all in the magnets Fe and FeSn, at 1.7 and 2.6 times the measured."}, "notes": ["The sums over the Fermi surface are at 300 K, without spin–orbit coupling. The plasma frequency is Drude's, unscreened. All electrons are taken to have one mean free path λ, which isn't calculated. Correlations that make electrons heavier are left out."], "caution": "Some of these results are doubtful; see the notes after them.", "values": {"plasma_frequency_eV": 3.37, "rms_fermi_velocity_1e5_m_per_s": 6.67, "resistivity_times_mean_free_path_1e-16_ohm_m2": 30.7}, "structure": {"cell": {"a": 4.575}, "sites": [["Hf", "3c", 0, 0.5, 0.5], ["Ti", "1a", 0, 0, 0], ["C", "1b", 0.5, 0.5, 0.5], ["C", "3d", 0.5, 0, 0]], "relaxed_in": "r²SCAN", "starting_structure": "a calculated one from the Alexandria database"}, "ground_state": {"method": "r²SCAN", "program": "dft", "energy_above_hull_meV_per_atom": 47, "magnetic_order": "none"}, "notes_on_the_results": {"notes": ["On their own k-mesh, these sums have 0.12 states per eV and atom at the Fermi level.", "These figures aren't quite converged: between the two densest k-meshes that were used, the plasma frequency differs by 3%.", "A check of the slopes at some points suggests that the interpolation makes the plasma frequency about 5% too low."]}, "run_times": {"this_property": ["r²SCAN single point with band energies, 3 runs (8 atoms, 500 k-points): from 10 s (bands at 40 k-points) to 18 s (bands at 204 k-points) on 4 vCPUs (AMD EPYC), summing to 38 s.", "r²SCAN single point with band energies, 14 runs (8 atoms, 500 k-points): from 7 s (bands at 320 k-points) to 29 s (bands at 2,248 k-points) on 16 vCPUs, summing to 3.8 min.", "BoltzTraP2, band interpolation and Boltzmann transport, 5 runs (8 atoms, 9 bands): from 10 s (40 irreducible k-points) to 36 s (1,240 irreducible k-points) on 4 vCPUs (AMD EPYC), summing to 86 s.", "BoltzTraP2, band interpolation and Boltzmann transport, 2 runs (8 atoms, 9 bands): 2.8 min (3,311 irreducible k-points) and 20 min (8,990 irreducible k-points) on 32 vCPUs (AMD EPYC).", "Together these used 13 vCPU-hours."]}}